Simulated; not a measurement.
{"formula": "La5IrGe2", "space_group": "Pbam", "property": "magnetic ground state among collinear orders", "method": {"name": "r²SCAN", "program": "dft", "known_error": "On metals with no moment on V to Ni or in an f shell in our tests, it told rightly whether a magnet has a net moment or is an antiferromagnet in 4 of 7, gave moments to 7 of 18 that have no magnetic order, and made weak magnets' moments several times too large. Its competing phases and elements may have used any of our builds. Put on one zero, their energies agreed within 0.13 meV per atom in nine of ten, but about one magnetic run in fifty ended in another state."}, "notes": ["The moments are spins alone, and a site's is that within a sphere whose radius is about 0.4 of its atom's shortest bond.", "A label such as La1 counts that element's sites, in the structure's order.", "The values with spin–orbit coupling rest on a further run, with no atom moved and the spins started along c. All the others leave it out."], "caution": "Some of these results are doubtful; see the notes after them.", "structure": {"cell": {"a": 8.114, "b": 12.727, "c": 4.549}, "sites": [["La", "2a", 0, 0, 0], ["La", "4g", 0.1599, 0.2891, 0], ["La", "4h", 0.1838, 0.5686, 0.5], ["Ir", "2c", 0, 0.5, 0], ["Ge", "4h", 0.0617, 0.8299, 0.5]], "relaxed_in": "r²SCAN", "starting_structure": "a calculated one from the Alexandria database"}, "values": {"magnetic_order": "ferromagnetic", "kind_of_order_is_decided_in_this_method": false, "net_moment_μB_per_formula_unit": 0.83, "magnetisation_T": 0.041, "site_moments_μB": {"La1": 0.12, "La2": 0.03, "La3": 0.06}, "spin_polarisation_at_fermi_level_percent": -13, "with_spin_orbit": {"net_spin_moment_μB_per_formula_unit": 0.75}, "without_it_on_the_same_k_points": {"net_spin_moment_μB_per_formula_unit": 0.87}, "list_of_orders": [{"order": "parallel spins", "energy_meV_per_magnetic_atom": 0}, {"order": "no moments", "energy_meV_per_magnetic_atom": 5.2}]}, "ground_state": {"method": "r²SCAN", "program": "dft", "energy_above_hull_meV_per_atom": 15}, "notes_on_the_results": {"notes": ["By their coarse meshes of k-points, the list's energies can be several meV off.", "The polarisation is averaged over about 0.1 eV, and is negative since it favours the minority spin.", "The crystal lies 15 meV per atom above another structure of this formula, one built by analogy with a form of Ce₅IrGe₂, in space group Pnma.", "The magnetic order is undecided, since a rougher run with opposed spins, which are slight within the atomic spheres, ended near or below parallel spins and wasn't followed up. The values are for the lowest of the other states. DFT often gives a metal weak moments that the real one lacks, so this one's may not be real.", "No state is clearly lower than this one, of those found from nine collinear starts. The list's distances and energies, per magnetic atom, are from rougher runs with fewer k-points, on the structure relaxed from parallel spins. With the two compared states relaxed and with the full k-points, the best other state lies 4.3 meV per magnetic atom higher. Most of the moment lies outside the spheres of the atoms that count as magnetic, so these energies aren't couplings between those atoms' spins. One rougher run, whose opposed spins are slight within the atomic spheres, ended 1.3 meV per magnetic atom above parallel spins, and isn't counted among the other states. So parallel spins may lead by less or not at all. The atoms that count as magnetic here are 3/5 of the La."]}}